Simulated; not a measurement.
{"formula": "K4UTa3O12", "space_group": "Im-3m", "property": "refractive index and optical absorption", "method": {"name": "r²SCAN+U by independent particles, moved to HSE06's gap, without excitons, local fields, phonons or spin–orbit coupling", "program": "dft", "known_error": "We have no test on magnets, and in our tests on 54 other crystals with direct gaps over 1.2 eV, it missed the refractive index measured below the gap by 3% on average."}, "notes": ["Spin–orbit coupling, which is left out, splits a partly filled f shell, and may change the gap and this spectrum markedly.", "The onsets share the error of HSE06's gap. We have no test on such magnets, and in our tests on four magnetic dioxides of actinides HSE06 missed the measured gap by 0.3 eV on average.", "The remaining notes are on the crystal's structure and ground state.", "The ground state's moments on uranium are the spins alone, without the orbital moments that spin–orbit coupling brings. The real moments on uranium, and their order, may be quite different, or they may vanish.", "In our tests on UO₂, CeO₂ and CeF₃, the gap in r²SCAN+U was about 1 to 3 eV too narrow (against the measured gaps in Chen and Kaltsoyannis, J. Phys. Chem. C 126, 11426, 2022; Lukens et al., Chemical Science, 2023; and Itoh et al., Journal of Luminescence, 2009).", "With spin–orbit coupling a gap in r²SCAN+U is usually too narrow, so it needn't be nearer the real one than the gap without.", "r²SCAN+U can choose the wrong magnetic order, or give one to a crystal that really has none."], "caution": "The crystal's structure or ground state is in some doubt; see the notes after the results.", "structure": {"cell": {"a": 8.146}, "sites": [["K", "8c", 0.25, 0.25, 0.25], ["U", "2a", 0, 0, 0], ["Ta", "6b", 0, 0.5, 0.5], ["O", "12d", 0.25, 0, 0.5], ["O", "12e", 0.2605, 0, 0]], "relaxed_in": "r²SCAN+U (U = 1 eV on uranium)", "starting_structure": "a calculated one from the Alexandria database"}, "values": {"refractive_index_at_long_wavelengths": 2.07, "electronic_permittivity": 4.29, "refractive_index_at_589_nm": 2.13, "abbe_number": 25, "onset_of_direct_absorption_at_1_per_μm_eV": 4.48, "onset_above_band_gap_eV": 1.13, "onset_of_direct_absorption_at_10_per_μm_eV": 5.09, "direct_absorption_at_589_nm_per_μm": 0, "efficiency_of_an_ideal_solar_cell_0.5_μm_thick_by_direct_absorption_percent": 0.2}, "ground_state": {"method": "r²SCAN+U", "program": "dft", "energy_above_hull_meV_per_atom": 29, "magnetic_order": "antiferromagnetic"}, "notes_on_the_results": {"notes": ["Every transition is moved up by 1.07 eV, which makes the least direct gap 3.35 eV, as in HSE06. That is also its band gap. The calculated cell, of 40 atoms, is nearly 8 copies of a smaller one, whose bands it folds together, so the least direct gap here may be an indirect gap of that smaller cell.", "The transition across r²SCAN+U's least direct gap is weak: its Kane energy 2|p|²/m is 0.02 eV, as a mean over polarisations. That is summed over the 3 transitions within about 0.03 eV of the lowest. The first transition at that point whose mean Kane energy is 1 eV or more lies 1.71 eV higher.", "Direct absorption that is under 1 per μm, but can still matter in a thick piece, begins at the least direct gap of 3.35 eV.", "Up to 10 eV, the mean ε₂, smoothed by 0.1 eV, has 5 peaks, of which the lowest in energy and the most prominent are 6.4 at 5.5 eV, 6.9 at 6.0 eV, 5.9 at 6.6 eV and 4.0 at 9.6 eV.", "In a magnet one shift for all transitions is crude, and those within an ion's own shell, which colour many such crystals, are missing. Its magnetic order, with its orbitals, has less symmetry than the given structure, and so adds to any difference between polarisations. Domains, or warmth, would average that part out. With uranium, spin–orbit coupling could lower the edge by anything from almost nothing to about 1.2 eV, and no value from this spectrum is corrected for that. If p, d or f levels of uranium form a band edge, spin–orbit coupling mixes them, which can brighten a weak or forbidden transition, though not one that parity forbids. r²SCAN+U misplaces the f levels of uranium, so the transitions from or to them are unreliable.", "The remaining notes are on the crystal's structure and ground state.", "The spins lie 7.1 Å or more apart and hardly couple, so they would be paramagnetic at all but the lowest temperatures.", "The ground state's band edges weren't searched for again with spin–orbit coupling, so its gap with that may be too wide."]}, "run_times": {"this_property": ["HSE06 single point with band energies, 2 runs (40 atoms, 18 k-points, bands at 4 k-points, spin-polarised): 6.6 to 9.3 min each on 32 vCPUs (Intel Xeon).", "PBEsol+U single point, 2 runs (40 atoms, 4 k-points, spin-polarised): 16 to 30 s each on 4 vCPUs (Intel Xeon).", "PBEsol+U search for the lowest filling of the orbitals (40 atoms, 4 k-points, spin-polarised, light settings): 42 s on 4 vCPUs (Intel Xeon).", "r²SCAN+U single point with independent-particle optics, 2 runs (40 atoms, 108 k-points, spin-polarised): 98 s (1 k-point for the optics, 110 empty bands) and 60 min (171 empty bands, k·p interpolation between the k-points) on 16 vCPUs (Intel Xeon).", "Together these used 25 vCPU-hours."]}}